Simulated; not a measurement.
{"subject": "Segregation of Ni in place of Si to the (112)[1-10] symmetric tilt boundary of MoSi2 (C11b)", "series": ["Guests in place of Si at the (112)[1-10] symmetric tilt boundary of MoSi2 (C11b), in which the guest changes", "Ni in place of Si at the grain boundaries of MoSi2 (C11b), in which the boundary changes"], "method": "Plane-wave PAW r²SCAN, at a cutoff of 480 eV, with no spin–orbit coupling, zero-point energy or entropy. The periodic cell has 168 sites and one guest for every 0.82 nm² of the boundary, 9.1 Å from its images. Its size is fixed, and its second boundary, whose atoms are held, is 14.1 Å away. The learned potential PET-MAD proposed forms at the boundary from 36 starts. r²SCAN relaxed 4 of those forms, mostly the likeliest to be lowest. The perfect crystal, in a cell of 81 sites, was searched likewise. Throughout, the perfect crystal included, the guest replaces one Si atom. It may prefer another sort of site, which isn't compared here. A guest beside a vacancy wasn't tried, and a large one may lie lower there. Relaxations ran to 0.015 eV/Å, looser than the program's default, on 5 k-points with a Gaussian smearing of 0.25 eV. Each energy is a single point on 24 k-points, at a smearing of 0.15 eV, with a search for lower electronic states, extrapolated to no smearing. In those the program solves a few k-points and interpolates to the rest, which isn't its default, and the search's trials take a coarser mesh. The other cells' meshes are about as dense. The other methods are such single points on r²SCAN's lowest structures, scaled to their own volume of MoSi2: PBEsol (360 eV, lengths × 0.9978) and RPBE (360 eV, lengths × 1.0101). Neighbours are an element's atoms up to 1.25 times as far as its nearest. A segregation energy is a form's energy less that of the guest's lowest form in the perfect crystal, so a negative one means that the boundary binds it. Whether the guest would dissolve or precipitate isn't tested.", "known_errors": "In our tests on 6 cases in conducting compounds, twice the area moved the lowest segregation energy by 0.03 eV on average (3% of the mean size, and at most 0.05 eV), and the change in the work of separation by 0.02 eV on average (2% of the mean size, and at most 0.03 eV). Harder searches on other potentials found a form over 0.05 eV lower, in the bulk or at the boundary, in 1 of 20 random cases, and on the faces in 1 of 20. The wider cells were of NiAl, RuAl and TiN, the searches were in those, ZrN and TaN, and neither had a silicide or an antisite. In MoSi2 and WSi2 a defect's energy can converge slowly with the cell's size. So a weak binding's sign may differ at a lower coverage. For Si sites at this twin the two cells' errors mostly cancel, so the perfect crystal's usual cell is kept. ", "lab_check": "Too few measurements could be compared to pass or fail our segregation energies in conducting compounds. Against the only one, a loosely measured free energy in NiAl, r²SCAN bound the guest too strongly, by 438% of the measured size.", "clean_boundary": {"method": "r²SCAN", "crystal": "C11b", "disorientation_deg": 60.05, "energy_J_m2": 1.623, "excess_volume_A": 0.39, "work_of_separation_J_m2": 3.45, "roomiest_hole_radius_A": 2.3, "roomiest_hole_radius_in_the_bulk_A": 1.73, "repeat_in_coincidence_cells": 1, "found_by": "A search of 1,605 trials on interatomic potentials, ranked by the learned PET-MAD, varied the grains' slide, the boundary's number of atoms and its repeat, at the crystal's composition. r²SCAN relaxed the lowest candidates, and this is the lowest of those that ended soundly, or the simplest that ties with it."}, "in_the_perfect_crystal": [{"form": "in place of Si", "r²SCAN": {"site_without_the_guest": {"neighbours": "9 Si at a mean 2.88 Å and 5 Mo at a mean 2.60 Å", "Voronoi_volume_A3": 13.4}, "guest_to_neighbours_A": {"Si": [2.46, 2.46, 2.46, 2.46, 2.54], "Mo": [2.64, 2.69, 2.69, 2.7, 2.7]}, "guest_Voronoi_volume_A3": 12.8, "largest_move_of_the_host_A": 0.13, "guest_Bader_charge_e": -0.26, "guest_Hirshfeld_moment_muB": 0.52}, "PBEsol": {"guest_Hirshfeld_moment_muB": 0.0}, "RPBE": {"guest_Hirshfeld_moment_muB": 0.0}}], "at_the_boundary": [{"form": "off its site, on the plane, with one Si site left empty 1.8 Å away", "such_places_per_nm2": 9.78, "r²SCAN": {"site_without_the_guest": {"neighbours": "4 Si at a mean 2.48 Å and 4 Mo at a mean 2.62 Å", "Voronoi_volume_A3": 13.9}, "guest_off_that_site_A": 1.81, "guest_to_neighbours_A": {"Si": [2.16, 2.23, 2.23], "Mo": [2.56, 2.56, 2.77, 2.91]}, "guest_Voronoi_volume_A3": 13.7, "largest_move_of_the_host_A": 1.37, "guest_Bader_charge_e": -0.76, "guest_Hirshfeld_moment_muB": 0.0, "segregation_energy_eV": -1.16}, "PBEsol": {"guest_Hirshfeld_moment_muB": 0.0}, "RPBE": {"guest_Hirshfeld_moment_muB": 0.0}}, {"form": "in place of Si, 1.3 Å from the plane (the roomiest site)", "such_places_per_nm2": 9.78, "r²SCAN": {"site_without_the_guest": {"neighbours": "5 Si at a mean 2.65 Å and 5 Mo at a mean 2.66 Å", "Voronoi_volume_A3": 14.5}, "guest_to_neighbours_A": {"Si": [2.32, 2.32, 2.46, 2.47, 2.63], "Mo": [2.67, 2.72, 2.72, 2.75, 2.84]}, "guest_Voronoi_volume_A3": 13.3, "largest_move_of_the_host_A": 0.3, "guest_Bader_charge_e": -0.43, "guest_Hirshfeld_moment_muB": 0.27, "segregation_energy_eV": -0.47}}, {"form": "in place of Si, 3.6 Å from the plane (the tightest site)", "such_places_per_nm2": 9.78, "r²SCAN": {"site_without_the_guest": {"neighbours": "5 Si at a mean 2.57 Å and 5 Mo at a mean 2.60 Å", "Voronoi_volume_A3": 13.0}, "guest_to_neighbours_A": {"Si": [2.24, 2.39, 2.5, 2.51, 2.51], "Mo": [2.61, 2.67, 2.67, 2.67, 2.74]}, "guest_Voronoi_volume_A3": 12.4, "largest_move_of_the_host_A": 0.16, "guest_Bader_charge_e": -0.35, "guest_Hirshfeld_moment_muB": 0.37, "segregation_energy_eV": -0.41}}, {"form": "in place of Si, 2.8 Å from the plane", "such_places_per_nm2": 9.78, "r²SCAN": {"site_without_the_guest": {"neighbours": "9 Si at a mean 2.86 Å and 5 Mo at a mean 2.64 Å", "Voronoi_volume_A3": 13.7}, "guest_to_neighbours_A": {"Si": [2.45, 2.5, 2.55, 2.55, 2.7, 2.72, 2.72], "Mo": [2.67, 2.7, 2.7, 2.7, 2.88]}, "guest_Voronoi_volume_A3": 13.1, "largest_move_of_the_host_A": 0.15, "guest_Bader_charge_e": -0.2, "guest_Hirshfeld_moment_muB": 0.52, "segregation_energy_eV": -0.29}}], "lowest_form": {"segregation_energy_eV": {"r²SCAN": -1.16, "PBEsol": -1.15, "RPBE": -1.06}, "agreement": "The methods agree on the sign. In r²SCAN, PBEsol and RPBE the boundary binds the guest. They span 0.10 eV, or 9% of the largest."}, "cohesion": {"method": "The cell is parted at the weakest cut that was found for the clean boundary (others may be as weak) by 13 Å of vacuum, with a dipole correction, and relaxed. The change in the work of separation is the guest's energy on the faces less that in its lowest form at the boundary (Rice and Wang's measure), so a positive one strengthens it and a negative one embrittles it. This is ideal brittle parting, with no plasticity, and it matters only as far as the guest gathers there. r²SCAN relaxed 4 of the potential's forms on the faces.", "lab_check": "Too few measurements could be compared to pass or fail our changes to cohesion in conducting compounds. r²SCAN had the right sign for 0 of 2 guests that mechanical tests find to strengthen NiAl's boundaries, or for 2 of 2 with the guest left where the cut finds it. No other compound was checked.", "with_the_guest_in_its_lowest_form_on_or_just_under_either_face": {"form": "in the outermost plane of a face that ends in Si, with one Si site left empty on the other face", "r²SCAN": {"site_without_the_guest": {"neighbours": "1 Si at a mean 2.34 Å and 3 Mo at a mean 2.57 Å"}, "guest_to_neighbours_A": {"Si": [2.17, 2.22, 2.23], "Mo": [2.52, 2.74, 3.13]}, "largest_move_of_the_host_A": 0.34, "guest_Bader_charge_e": -0.63, "guest_Hirshfeld_moment_muB": 0.0, "change_in_work_function_eV": 0.08, "segregation_energy_eV": -0.86}, "PBEsol": {"guest_Hirshfeld_moment_muB": 0.0}, "RPBE": {"guest_Hirshfeld_moment_muB": 0.0}, "change_in_work_of_separation_eV_per_guest": {"r²SCAN": 0.3, "PBEsol": 0.32, "RPBE": 0.28}, "at_this_coverage": {"r²SCAN": {"J_m2": 0.06, "percent_of_the_clean_work": 1.7}}, "agreement": "The methods agree on the sign. In r²SCAN, PBEsol and RPBE it raises the work of separation of the boundary. They span 0.04 eV, or 12% of the largest."}, "with_the_guest_left_where_that_cut_finds_it": "the same form"}, "structure": {"about": "The lowest form at the boundary, relaxed in r²SCAN, in Å, from the guest outwards. The boundary is normal to z.", "cell": [[9.056, 0.0, 0.0], [4.528, 9.035, 0.0], [0.0, 0.0, 28.2]], "atoms": "Ni 0.00 0.00 0.00; Si -0.73 -2.03 0.00; Si 1.67 -0.04 -1.47; Si 1.67 -0.04 1.47; Mo -0.63 1.10 -2.22; Mo -0.63 1.10 2.22; Mo 1.63 2.24 0.00; Mo 1.72 -2.35 0.00; Si -2.79 -0.07 1.32; Si -2.79 -0.07 -1.32; Si -0.63 3.25 -1.13; Si -0.63 3.25 1.13; Mo -2.84 2.18 0.00; Si -0.64 -1.21 3.40; Si -0.64 -1.21 -3.40; Si 1.64 2.19 -2.74; Si 1.64 2.19 2.74; Mo -3.10 -2.40 0.00; Si 1.60 -2.34 -2.71; Si 1.60 -2.34 2.71; Mo -0.64 -3.50 -2.17; Mo -0.64 -3.50 2.17; Si 3.88 -1.28 -1.14; Si 3.88 -1.28 1.14; Mo 1.63 -0.08 -4.09; Mo 1.63 -0.08 4.09; Si -2.89 2.17 -2.74; Si -2.89 2.17 2.74; Si -2.88 -2.33 -2.70; Si -2.88 -2.33 2.70; Mo 3.90 1.04 -2.21; Mo 3.90 1.04 2.21; Si -0.63 3.29 -3.55; Si -0.63 3.29 3.55; Si -0.63 1.03 -4.75; Si -0.63 1.03 4.75; Si 1.61 4.48 -1.35; Si 1.61 4.48 1.35; Mo -2.90 -0.08 -4.09; Mo -2.90 -0.08 4.09; Si 3.91 3.22 -1.13; Si 3.91 3.22 1.13; Si 3.91 -1.23 -3.55; Si 3.91 -1.23 3.55; Si -0.63 -3.46 -4.72; Si -0.63 -3.46 4.72; Si 1.63 2.20 -5.40; Si 1.63 2.20 5.40; Si 1.62 -2.32 -5.38; Si 1.62 -2.32 5.38; Mo -0.63 -1.21 -6.06; Mo -0.63 -1.21 6.06; Si 3.90 1.05 -4.73; Si 3.90 1.05 4.73; Si 3.90 3.33 -3.53; Si 3.90 3.33 3.53; Mo 1.63 4.44 4.09; Mo 1.63 4.44 -4.09; Si -2.90 2.19 5.40; Si -2.90 2.19 -5.40; Si -2.89 -2.32 -5.38; Si -2.89 -2.32 5.38; Mo -5.17 -3.49 2.21; Mo -5.17 -3.49 -2.21; Si 1.63 -0.09 -6.70; Si 1.63 -0.09 6.70; Mo -0.63 3.31 -6.09; Mo -0.63 3.31 6.09; Si -2.90 -0.09 6.69; Si -2.90 -0.09 -6.69; Mo 3.89 -1.21 -6.09; Mo 3.89 -1.21 6.09; Si -0.63 1.06 -7.39; Si -0.63 1.06 7.39; Si 6.18 4.50 -1.34; Si 6.18 4.50 1.34; Si -5.16 -3.48 -4.74; Si -5.16 -3.48 4.74; Mo 3.89 3.31 -6.08; Mo 3.89 3.31 6.08; Si -0.63 -3.45 -7.38; Si -0.63 -3.45 7.38; Si 1.63 4.44 -6.69; Si 1.63 4.44 6.69; Si 3.90 1.06 -7.39; Si 3.90 1.06 7.39; Mo 1.63 2.18 8.01; Mo 1.63 2.18 -8.01; Mo 1.63 -2.33 -8.01; Mo 1.63 -2.33 8.01; Mo 6.16 4.44 -4.10; Mo 6.16 4.44 4.10; Si -0.63 -1.22 8.67; Si -0.63 -1.22 -8.67; Mo -2.90 2.18 8.01; Mo -2.90 2.18 -8.01; Mo -2.90 -2.33 -8.01; Mo -2.90 -2.33 8.01; Si -0.63 3.30 -8.68; Si -0.63 3.30 8.68; Si 1.63 -0.07 9.35; Si 1.63 -0.07 -9.35; Si 3.90 -1.22 8.68; Si 3.90 -1.22 -8.68; Si -5.16 -3.45 -7.39; Si -5.16 -3.45 7.39; Si -2.90 -0.07 9.35; Si -2.90 -0.07 -9.35; Si 3.90 3.30 -8.68; Si 3.90 3.30 8.68; Mo -0.63 1.05 -10.01; Mo -0.63 1.05 10.01; Si 6.16 4.44 -6.69; Si 6.16 4.44 6.69; Si 1.63 4.45 9.35; Si 1.63 4.45 -9.35; Mo -0.63 -3.46 -10.00; Mo -0.63 -3.46 10.01; Mo 3.90 1.05 -10.01; Mo 3.90 1.05 10.01; Si 1.63 2.19 10.54; Si 1.63 2.19 -10.54; Si 1.63 -2.33 10.54; Si 1.63 -2.33 -10.54; Si -2.90 2.19 10.54; Si -2.90 2.19 -10.54; Si -2.90 -2.33 10.54; Si -2.90 -2.33 -10.54; Si -0.63 -1.21 11.35; Si -0.63 -1.21 -11.35; Mo -5.16 -3.46 -10.01; Mo -5.16 -3.46 10.01; Si -0.63 3.31 11.35; Si -0.63 3.31 -11.35; Mo 1.63 -0.07 11.90; Mo 1.63 -0.07 -11.90; Si 6.16 4.45 9.35; Si 6.16 4.45 -9.35; Si 3.90 -1.21 11.35; Si 3.90 -1.21 -11.35; Mo -2.90 -0.07 -11.90; Mo -2.90 -0.07 11.90; Si 3.90 3.31 -11.35; Si 3.90 3.31 11.35; Mo 1.63 4.44 11.90; Mo 1.63 4.44 -11.90; Si -0.63 0.97 -12.76; Si -0.63 0.97 12.76; Si -0.63 -3.55 -12.76; Si -0.63 -3.55 12.76; Si 1.63 2.25 -12.97; Si 1.63 2.25 12.97; Si 1.63 -2.27 -12.97; Si 1.63 -2.27 12.97; Si 3.90 0.97 -12.76; Si 3.90 0.97 12.76; Si -2.90 2.25 -12.97; Si -2.90 2.25 12.97; Si -2.90 -2.27 -12.97; Si -2.90 -2.27 12.97; Mo 6.16 4.44 11.90; Mo 6.16 4.44 -11.90; Mo -0.63 -1.25 -14.10; Si -5.16 -3.55 -12.76; Si -5.16 -3.55 12.76; Mo -0.63 3.27 -14.10; Mo 3.90 -1.25 -14.10; Mo 3.90 3.27 -14.10"}, "run_times": ["relaxations with the learned potential PET-MAD, which propose the guest's sites, 3 runs (81 to 168 atoms): 52 to 170 s each on 16 vCPUs (AMD EPYC, Intel Xeon).", "r²SCAN relaxation, 7 runs (81 to 168 atoms): 95 to 2,191 s each on 8 vCPUs (AMD EPYC, Intel Xeon).", "r²SCAN single point, with a search for lower electronic states, in the DFT code (81 atoms): 431 s on 8 vCPUs (AMD EPYC).", "r²SCAN single point, with a search for lower electronic states, in the DFT code, 6 runs (81 to 168 atoms): 17 to 55 s each on one H200.", "PBEsol stresses of the perfect crystal, for its lattice, in the DFT code (3 atoms): 20 s on 16 vCPUs (AMD EPYC).", "PBEsol single point, with a search for lower electronic states, in the DFT code, 4 runs (81 to 168 atoms): 18 to 29 s each on one H200.", "PBEsol single point, with a search for lower electronic states, in the DFT code (81 atoms): 154 s on 8 vCPUs (AMD EPYC).", "RPBE stresses of the perfect crystal, for its lattice, in the DFT code (3 atoms): 19 s on 16 vCPUs (AMD EPYC).", "RPBE single point, with a search for lower electronic states, in the DFT code, 4 runs (81 to 168 atoms): 17 to 25 s each on one H200.", "RPBE single point, with a search for lower electronic states, in the DFT code (81 atoms): 187 s on 8 vCPUs (AMD EPYC).", "r²SCAN relaxation, 6 runs (168 atoms): 18 to 58 s each on one H200.", "r²SCAN relaxation, 2 runs (168 atoms): 26 to 34 s each on one H100.", "r²SCAN single point, with a search for lower electronic states, in the DFT code, 2 runs (168 atoms): 49 to 65 s each on one H100.", "PBEsol single point, with a search for lower electronic states, in the DFT code (168 atoms): 30 s on one H100.", "RPBE single point, with a search for lower electronic states, in the DFT code (168 atoms): 35 s on one H100."]}